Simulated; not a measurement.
{"material": "amorphous Fe₆₀Ge₄₀", "nominal_atomic_percent": {"Fe": 60.0, "Ge": 40.0}, "how_its_cells_were_made": "The learned potential PET-OMat-S 1.0 cooled 4 melts of about 100 atoms (starting temperature 1200 to 1300 K) at 9.9 to 28 K/ps, with its pressure corrected to DFT's, to 45% of their starting temperature, and then to 300 K in a few ps. VASP, in r²SCAN at one k-point, with collinear spin from a ferromagnetic start, then relaxed each glass's atoms and volume at 0 K. So fast a quench leaves more disorder than a real glass has, and the composition may really crystallise or unmix.", "cell": "Number 2 of 3. One cell's values scatter about the glass's.", "atoms_in_the_cell": {"Fe": 60, "Ge": 40}, "structure": {"method": "A learned potential's quench, relaxed in r²SCAN by VASP.", "cubic_cell_side_angstrom": 11.024, "positions_angstrom": {"Fe": [[6.34, 2.07, 0.53], [7.37, 4.36, 8.22], [7.56, 0.54, 2.35], [8.76, 5.22, 1.76], [3.21, 2.7, 6.01], [4.53, 8.66, 1.86], [5.55, 4.0, 4.31], [8.82, 8.34, 9.44], [5.37, 1.89, 2.86], [1.13, 0.19, 2.81], [8.45, 9.89, 4.25], [9.0, 9.14, 6.92], [0.91, 7.01, 4.25], [9.8, 4.96, 6.48], [3.27, 1.69, 1.55], [2.21, 8.27, 11.0], [4.06, 10.42, 5.6], [9.71, 7.21, 5.51], [2.23, 3.91, 9.97], [1.78, 10.62, 6.91], [4.5, 1.11, 7.55], [1.18, 6.07, 6.55], [5.94, 10.52, 3.98], [9.96, 3.25, 2.83], [1.59, 5.17, 2.79], [7.09, 1.9, 7.21], [1.8, 8.27, 8.46], [7.0, 6.65, 9.67], [5.32, 8.38, 6.48], [5.34, 6.29, 5.15], [3.79, 1.11, 10.17], [10.57, 7.33, 8.05], [2.0, 9.42, 4.32], [10.3, 0.71, 10.08], [1.02, 4.08, 4.93], [8.05, 2.25, 9.65], [2.71, 10.38, 1.05], [3.09, 5.5, 0.86], [9.83, 2.76, 5.28], [10.94, 1.01, 7.62], [6.64, 8.87, 10.82], [11.0, 3.03, 9.68], [0.75, 3.36, 7.24], [10.99, 10.67, 5.14], [5.29, 3.8, 6.81], [6.63, 10.64, 6.39], [8.42, 0.06, 8.52], [2.97, 7.85, 6.28], [4.72, 7.76, 9.01], [9.49, 5.55, 10.36], [4.86, 5.1, 9.52], [9.25, 9.87, 1.59], [6.04, 0.28, 9.39], [7.57, 1.67, 4.59], [4.41, 6.22, 2.8], [10.82, 6.75, 1.77], [5.87, 4.51, 1.59], [1.81, 10.59, 9.47], [8.77, 7.43, 3.17], [5.43, 10.93, 1.25]], "Ge": [[10.07, 5.34, 3.98], [4.29, 9.63, 10.5], [9.5, 2.86, 0.52], [6.94, 9.02, 2.34], [0.4, 9.99, 0.61], [2.76, 6.36, 9.61], [6.78, 9.11, 8.35], [7.51, 3.15, 2.66], [0.52, 4.62, 0.64], [1.44, 1.51, 0.02], [6.84, 5.98, 3.27], [8.96, 0.48, 6.15], [0.02, 7.54, 10.4], [8.4, 6.55, 7.64], [0.37, 5.22, 8.73], [1.21, 1.59, 5.35], [7.35, 4.36, 10.74], [4.26, 3.4, 0.14], [4.34, 8.34, 4.23], [5.28, 1.61, 5.33], [0.6, 8.55, 6.22], [7.94, 0.14, 11.0], [9.78, 0.86, 3.33], [7.38, 7.95, 5.3], [2.25, 1.83, 8.33], [10.69, 9.81, 8.61], [7.59, 4.04, 5.7], [5.32, 6.73, 0.47], [3.01, 4.55, 7.61], [5.63, 6.13, 7.49], [5.62, 2.7, 9.03], [9.4, 2.96, 7.84], [3.08, 5.45, 4.96], [3.7, 3.79, 2.76], [10.68, 8.98, 3.38], [1.29, 2.64, 2.85], [2.26, 7.59, 2.27], [3.85, 9.76, 7.93], [3.64, 10.99, 3.21], [8.54, 7.48, 0.69]]}}, "density": {"method": "The volume that VASP's r²SCAN gave after the learned potential's quench.", "known_error": "Against 31 measured amorphous metals it was 3% high on average, and its root-mean-square error in a change was 9%.", "g_per_cm3": 7.75}}